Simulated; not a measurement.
{"series": "Core levels after a step on Si₀.₅Ge₀.₅(100)-(2×1), with one H on each dimer atom: a precursor of Al binds at Si–H and loses Me as CH₄", "what_changes": "the rest of the precursor", "about": "These values are gathered from the members' own records, and the series may have further members that aren't given here. A pair of members is compared in the methods that have both. The methods disagree on it if two put it in opposite orders, each by more than any stated margin, and it's otherwise too close to tell if one is within that margin. Signs are counted likewise. A percentage is null where the mean size is within the margin. Agreement between methods doesn't show that they're right.", "quantities": [{"quantity": "Al 2p3/2 binding energy from the clean face's vacuum level, in eV", "methods_and_checks": ["Plane-wave PAW DFT in VASP 6.6.1, as the difference of total energies with and without a core hole, corrected on a surface for the hole's periodic images. Each functional takes the same structure, which r²SCAN+rVV10 in our DFT code relaxed, mostly from a learned potential's proposal. Each element's binding energies are tied to one measured line, so the functionals' agreement on their size shows little, and it's their changes between members that test them. The runs have a frozen core, and on our test molecules r²SCAN's 2p shifts of Al, Si, P and S were on average 6 to 7% larger than all-electron PySCF's, by up to 0.6 eV, and some metals' were off by as large a share or more. A small shift whose initial- and final-state parts nearly cancel can be off by a larger one. A member with unlike atoms of an element gives the sort that its note names. Unless the quantity names an element, that atom can be of another element from one member to the next, as the one that binds comes first. Outside metals each face has its own zero, its vacuum level, so a change of binding energy between faces includes that of their potentials, and spectra wouldn't show it as it stands. Members can differ in their site and coverage, and their own records have the known errors."], "members": [{"member": "AlMe₂(OiPr) monomer", "note": "2p3/2 of Al in C4H10AlO, bonded to O and C, and to Si of the surface; its sort is unchecked against measurements", "r²SCAN": 78.09, "HSE06": 78.11, "PBEsol": 78.02}, {"member": "AlMe₃ monomer", "note": "2p3/2 of Al in C2H6Al, bonded to 2 C, and to Si of the surface; its sort is unchecked against measurements", "r²SCAN": 77.98, "HSE06": 77.99, "PBEsol": 77.92}], "agreement": {"margin": 0.1, "all methods": {"on_each_member's_sign": {"agree": 2, "disagree": 0}, "on_each_pair's_order": {"agree": 0, "disagree": 0, "too_close_to_tell": 1}}, "HSE06 against r²SCAN": {"on_each_member's_sign": {"agree": 2, "disagree": 0}, "on_each_pair's_order": {"agree": 1, "disagree": 0}, "mean_difference": 0.015, "mean_absolute_difference_as_percent_of_the_mean_size": 0.0, "mean_absolute_difference_in_changes_between_members_as_percent_of_their_mean_size": 9.1}, "PBEsol against r²SCAN": {"on_each_member's_sign": {"agree": 2, "disagree": 0}, "on_each_pair's_order": {"agree": 0, "disagree": 0, "too_close_to_tell": 1}, "mean_difference": -0.065, "mean_absolute_difference_as_percent_of_the_mean_size": 0.1, "mean_absolute_difference_in_changes_between_members_as_percent_of_their_mean_size": 9.1}}}, {"quantity": "C 1s binding energy from the clean face's vacuum level, in eV", "methods_and_checks": ["Plane-wave PAW DFT in VASP 6.6.1, as the difference of total energies with and without a core hole, corrected on a surface for the hole's periodic images. Each functional takes the same structure, which r²SCAN+rVV10 in our DFT code relaxed, mostly from a learned potential's proposal. Each element's binding energies are tied to one measured line, so the functionals' agreement on their size shows little, and it's their changes between members that test them. The runs have a frozen core, and on our test molecules r²SCAN's 2p shifts of Al, Si, P and S were on average 6 to 7% larger than all-electron PySCF's, by up to 0.6 eV, and some metals' were off by as large a share or more. A small shift whose initial- and final-state parts nearly cancel can be off by a larger one. A member with unlike atoms of an element gives the sort that its note names. Unless the quantity names an element, that atom can be of another element from one member to the next, as the one that binds comes first. Outside metals each face has its own zero, its vacuum level, so a change of binding energy between faces includes that of their potentials, and spectra wouldn't show it as it stands. Members can differ in their site and coverage, and their own records have the known errors."], "members": [{"member": "AlMe₂(OiPr) monomer", "note": "1s of C in C4H10AlO, bonded to 3 H and Al; its sort is unchecked against measurements", "r²SCAN": 288.31, "HSE06": 288.33, "PBEsol": 288.37}, {"member": "AlMe₃ monomer", "note": "1s of C in C2H6Al, bonded to 3 H and Al; its sort is unchecked against measurements", "r²SCAN": 288.5, "HSE06": 288.52, "PBEsol": 288.55}], "agreement": {"margin": 0.1, "all methods": {"on_each_member's_sign": {"agree": 2, "disagree": 0}, "on_each_pair's_order": {"agree": 1, "disagree": 0}}, "HSE06 against r²SCAN": {"on_each_member's_sign": {"agree": 2, "disagree": 0}, "on_each_pair's_order": {"agree": 1, "disagree": 0}, "mean_difference": 0.02, "mean_absolute_difference_as_percent_of_the_mean_size": 0.0, "mean_absolute_difference_in_changes_between_members_as_percent_of_their_mean_size": 0.0}, "PBEsol against r²SCAN": {"on_each_member's_sign": {"agree": 2, "disagree": 0}, "on_each_pair's_order": {"agree": 1, "disagree": 0}, "mean_difference": 0.055, "mean_absolute_difference_as_percent_of_the_mean_size": 0.0, "mean_absolute_difference_in_changes_between_members_as_percent_of_their_mean_size": 5.3}}}, {"quantity": "shift from the substrate's own line, of a surface atom that the species has changed, in eV", "methods_and_checks": ["Plane-wave PAW DFT in VASP 6.6.1, as the difference of total energies with and without a core hole, corrected on a surface for the hole's periodic images. Each functional takes the same structure, which r²SCAN+rVV10 in our DFT code relaxed, mostly from a learned potential's proposal. Each element's binding energies are tied to one measured line, so the functionals' agreement on their size shows little, and it's their changes between members that test them. The runs have a frozen core, and on our test molecules r²SCAN's 2p shifts of Al, Si, P and S were on average 6 to 7% larger than all-electron PySCF's, by up to 0.6 eV, and some metals' were off by as large a share or more. A small shift whose initial- and final-state parts nearly cancel can be off by a larger one. A member with unlike atoms of an element gives the sort that its note names. Unless the quantity names an element, that atom can be of another element from one member to the next, as the one that binds comes first. Outside metals each face has its own zero, its vacuum level, so a change of binding energy between faces includes that of their potentials, and spectra wouldn't show it as it stands. Members can differ in their site and coverage, and their own records have the known errors."], "members": [{"member": "AlMe₂(OiPr) monomer", "note": "2p3/2 of surface Si bonded to 2 Si and Ge, and to Al of the species; its sort is unchecked against measurements", "r²SCAN": -0.26, "HSE06": -0.23, "PBEsol": -0.24}, {"member": "AlMe₃ monomer", "note": "2p3/2 of surface Si bonded to 3 Ge, and to Al of the species; its sort is unchecked against measurements", "r²SCAN": -0.28, "HSE06": -0.26, "PBEsol": -0.25}], "agreement": {"margin": 0.1, "all methods": {"on_each_member's_sign": {"agree": 2, "disagree": 0}, "on_each_pair's_order": {"agree": 0, "disagree": 0, "too_close_to_tell": 1}}, "HSE06 against r²SCAN": {"on_each_member's_sign": {"agree": 2, "disagree": 0}, "on_each_pair's_order": {"agree": 0, "disagree": 0, "too_close_to_tell": 1}, "mean_difference": 0.025, "mean_absolute_difference_as_percent_of_the_mean_size": 9.3, "mean_absolute_difference_in_changes_between_members_as_percent_of_their_mean_size": null}, "PBEsol against r²SCAN": {"on_each_member's_sign": {"agree": 2, "disagree": 0}, "on_each_pair's_order": {"agree": 0, "disagree": 0, "too_close_to_tell": 1}, "mean_difference": 0.025, "mean_absolute_difference_as_percent_of_the_mean_size": 9.3, "mean_absolute_difference_in_changes_between_members_as_percent_of_their_mean_size": null}}}]}